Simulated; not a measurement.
{"formula": "Sr3LaP3", "space_group": "P2_13", "property": "piezoelectric response", "method": {"name": "r²SCAN+rVV10, from the Berry phases and stresses of strained cells, the Born charges and the vibrations at Γ, at 0 K, with the response to a field in r²SCAN", "program": "dft", "known_error": "In our tests of r²SCAN on three crystals like wurtzite, d₃₃ was 2 to 20% from the measured one, and a soft crystal's coefficients, or those whose electrons' and atoms' parts largely cancel, can be much further off."}, "notes": ["The coefficients are the independent ones of one domain, in Voigt's notation, with x along a and y in the plane of a and b. e is for a held strain, and d for a free crystal. Both change sign in the inverted crystal.", "The remaining notes are on the crystal's structure and ground state.", "The gap in r²SCAN+rVV10 is typically 20 to 30% too narrow, by our tests."], "structure": {"cell": {"a": 9.18}, "sites": [["Sr", "4a", 0.0658, 0.0658, 0.0658], ["Sr", "4a", 0.5692, 0.5692, 0.5692], ["Sr", "4a", 0.8138, 0.8138, 0.8138], ["La", "4a", 0.3126, 0.3126, 0.3126], ["P", "12b", 0.0079, 0.2505, 0.3783]], "relaxed_in": "r²SCAN+rVV10", "starting_structure": "a guess, made by putting other elements into another crystal's structure, and relaxing or resizing it with learned potentials"}, "values": {"largest_longitudinal_e_C_per_m2": 0.33, "largest_longitudinal_d_pC_per_N": 6.8, "largest_shear_d_pC_per_N": 11.8, "size_of_hydrostatic_d_pC_per_N": 0.0, "largest_longitudinal_g_mV_m_per_N": 32.8, "largest_thickness_coupling_k2_percent": 0.6, "largest_shear_thickness_coupling_k2_percent": 1.6, "largest_clamped_film_e31f_C_per_m2": 0.36, "largest_harvesting_figure_GPa": 0.62, "e_C_per_m2": {"e14": 0.28}, "d_pC_per_N": {"d14": 11.8}, "elastic_constants_GPa": {"C11": 102, "C12": 21.0, "C44": 23.9}}, "ground_state": {"method": "r²SCAN+rVV10", "program": "dft", "energy_above_hull_meV_per_atom": 7, "magnetic_order": "none"}, "notes_on_the_results": {"notes": ["The longitudinal e is largest in size along [111], at +0.33 C/m². Of that, +0.04 comes from the electrons with the atoms held, and +0.29 from the atoms' shifts, to which the vibration at 153 cm⁻¹ (61% P and 30% Sr, by kinetic energy) gives +0.41.", "A plate's most nearly longitudinal thickness vibration has a coupling k² of up to 0.6%, with the plate's normal along [111]. Along it, the static permittivity with the cell held is 23.1, and the stiffness against stretching is 80 GPa. A shear thickness vibration's k² is up to 1.6%, with the normal along (x, y, z) = (0.71, 0.00, 0.71). Its motion is along (x, y, z) = (0.00, 1.00, 0.00), with an e of 0.28 C/m² in size and a stiffness at zero field of 23.9 GPa. The static permittivity along that normal is 23.1.", "In a film that its substrate holds in the plane, the transverse coefficient e₃₁,f, which is the charge on its faces for a stretch in the plane, is up to 0.36 C/m² in size, with the film's normal along (x, y, z) = (0.39, 0.39, 0.83). With that normal, e₃₁,f is −0.36 C/m² for a stretch along (x, y, z) = (0.71, −0.71, 0.00), against −0.08 for one across that. Of the −0.36, −0.05 comes from the electrons with the atoms held, and −0.31 from the atoms' shifts, to which the vibration at 153 cm⁻¹ (61% P and 30% Sr, by kinetic energy) gives −0.45. The harvesting figure e₃₁,f²/ε is up to 0.62 GPa, with the normal along (x, y, z) = (0.39, 0.39, 0.83), where the film's relative permittivity is 23.3.", "In size, the largest longitudinal d is 6.8 pC/N, along [111]. The largest voltage coefficient g of a plate with electrodes on its faces, which is d over the free crystal's permittivity, both along its normal, is 32.8 mV m/N, along [111]. The largest shear coefficient of any cut is 11.8 pC/N in size, with the field along [001], and the shear in the plane normal to the field. The crystal isn't polar, so an equal pressure on all sides gives no polarisation.", "The remaining notes are on the crystal's structure and ground state.", "The crystal lies 7 meV per atom above another structure of this formula, one from our own calculations in space group R3c."]}, "run_times": {"this_property": ["r²SCAN+rVV10 finite-difference Γ-point phonons with their ground state (28 atoms, 3×3×3 k-mesh): 4.9 min on 16 vCPUs (Intel Xeon).", "r²SCAN DFPT permittivity and Born charges with their ground state (28 atoms, 3×3×3 k-mesh, further k-points of its own for the field's response): 30 s on 16 vCPUs (AMD EPYC).", "r²SCAN+rVV10 single point with Berry-phase polarisation, 3 runs (28 atoms, 4×4×4 k-mesh): 25 to 58 s each on 16 vCPUs (Intel Xeon), summing to 2.3 min.", "Together these used 2.0 vCPU-hours."]}}